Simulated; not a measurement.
{"formula": "SrCeN2", "space_group": "R-3m", "property": "relaxed structure and formation energy", "method": {"name": "r²SCAN", "program": "dft", "known_error": "On compounds other than oxides and halides in our tests, it missed measured formation enthalpies by 0.06 eV per atom and volumes by 1.6% on average."}, "notes": ["A learned potential took the relaxation's first steps, and DFT finished it. No distortion of lower symmetry was looked for, except any that an order of spins or orbitals brings, so the crystal may be unstable against one.", "The hull is built from a list of measured and predicted phases of these elements, in the same method. Most of those were relaxed by a learned potential and then loosely by DFT, which in a few left the potential's cell as it was.", "The formation energy is relative to fcc Sr (ferromagnetic in r²SCAN, unlike the real metal; the moments lower that metal by about 8 meV per Sr atom), fcc Ce and N₂ molecules.", "The gap in r²SCAN is typically 20 to 30% too narrow, by our tests."], "structure": {"cell": {"a": 3.638, "c": 17.948}, "sites": [["Sr", "3a", 0, 0, 0], ["Ce", "3b", 0, 0, 0.5], ["N", "6c", 0, 0, 0.2357]], "relaxed_in": "r²SCAN", "before_relaxation": {"source": "a measured one from the Crystallography Open Database", "space_group": "R-3m", "cell": {"a": 3.622, "c": 17.958}, "sites": [["Sr", "3a", 0, 0, 0], ["Ce", "3b", 0, 0, 0.5], ["N", "6c", 0, 0, 0.2361]]}}, "values": {"formation_energy_eV_per_atom": -1.399, "energy_above_hull_meV_per_atom": 0, "cohesive_energy_eV_per_atom": 5.24, "band_gap_eV": 1.42, "gap_is_direct": false, "least_direct_gap_eV": 1.52, "density_g_per_cm3": 6.19, "volume_Å3_per_atom": 17.14, "magnetic_order": "none", "dimensions_of_bonding": 3, "is_polar": false, "nearest_neighbours_Å": {"Ce–N": 2.44, "Sr–N": 2.73}, "neighbours": {"Sr": "6 N at 2.73 Å [SrN₆ octahedron, angles 83 to 97°]", "Ce": "6 N at 2.44 Å, 6 Ce at 3.64 Å and 6 Sr at 3.66 Å [CeN₆ octahedron, angles 84 to 96°]", "N": "3 Ce at 2.44 Å and 3 Sr at 2.73 Å"}, "shortest_distances_of_other_pairs_Å": {"Sr–Sr": 3.64}, "lowest_mixture_of_other_formulas": [{"formula": "SrCe2N3", "space_group": "P6_3/mmc", "share_of_atoms": 0.75, "formation_energy_eV_per_atom": -1.486, "structure_is_from": "Alexandria"}, {"formula": "SrN", "space_group": "C2/m", "share_of_atoms": 0.25, "formation_energy_eV_per_atom": -0.679, "structure_is_from": "the Materials Project"}], "energy_above_that_mixture_meV_per_atom": -115}, "measured": ["Measured at an unlisted temperature: a = 3.622 Å and c = 17.958 Å (Prots' et al., Zeitschrift für anorganische und allgemeine Chemie 628, 1590, 2002; COD 1532026). The relaxed volume is 0.8% larger. In the measured cell, the relaxed fractional coordinates put every atom within 0.01 Å of its measured place.", "Measured: volume 17.00 Å³/atom (diffraction)."], "notes_on_the_results": {"notes": ["Through its 6 N, Sr shares edges with 6 Sr and 6 Ce, and corners with 6 Ce. Through its 6 N, Ce shares edges with 6 Sr and 6 Ce, and corners with 6 Sr.", "Another structure of this formula, one built by analogy with a form of BaCeN₂, in space group P6_3/mmc, lies 14 meV per atom above the crystal.", "The relaxed crystal is itself among the listed phases, one from the Materials Project, and the Materials Project or the COD lists a sample in its space group.", "No moments survive from a start with parallel spins.", "The band gap is indirect, from the zone-boundary point k = (0, 0.5, 1) to the zone-boundary point k = (0, 0, 1.5). The least direct gap lies at the zone-boundary point k = (0, 0.5, 1). Here k is in the reciprocal axes of the conventional cell."]}, "run_times": {"relaxation_and_ground_state": ["r²SCAN single point, 2 runs (4 atoms): 8 s (500 k-points) and 12 s (196 k-points, spin-polarised) on 4 vCPUs (Intel Xeon).", "r²SCAN relaxation (4 atoms, 196 k-points, 6 steps): 15 s on 4 vCPUs (Intel Xeon).", "r²SCAN single point with band energies, 2 runs (4 atoms, 196 k-points): 5 s (bands at 23 k-points) and 7 s (bands at 99 k-points) on 4 vCPUs.", "Together these used 3.1 vCPU-minutes."]}}